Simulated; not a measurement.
{"formula": "Sr5Au2O8", "space_group": "I4/mmm", "property": "band gap under pressure", "method": {"name": "r²SCAN, from cells of slightly less and more volume with the shape and atoms relaxed, at 0 K", "program": "dft", "known_error": "In our tests of r²SCAN on nine mostly stiff crystals without moments, the gap's dE/d ln V was on average 1.0 eV from the measured one and its dE/dP 7 meV per GPa, though a soft crystal's error per GPa can be many times that."}, "notes": ["The slopes leave out spin–orbit coupling, which can change them.", "The remaining notes are on the crystal's structure and ground state.", "In our tests on compounds of Rh, Ir, Pd, Pt or Au with oxygen or a halogen, the gap in r²SCAN was typically 30 to 50% narrower than HSE06's, which may itself be too wide."], "caution": "Some of these results are doubtful; see the notes after them.", "values": {"gap_slope_with_pressure_meV_per_GPa": 6.9, "gap_slope_with_log_volume_eV": -0.7, "least_direct_gap_slope_with_log_volume_eV": -0.7, "hydrostatic_bulk_modulus_GPa": 101}, "structure": {"cell": {"a": 8.315, "c": 6.526}, "sites": [["Sr", "2a", 0, 0, 0], ["Sr", "8h", 0.2774, 0.2774, 0], ["Au", "4d", 0, 0.5, 0.25], ["O", "16n", 0, 0.2565, 0.2385]], "relaxed_in": "r²SCAN", "starting_structure": "a calculated one from the Materials Project"}, "ground_state": {"method": "r²SCAN", "program": "dft", "energy_above_hull_meV_per_atom": 0, "band_gap_eV": 1.73, "band_gap_with_spin_orbit_eV": 1.71, "magnetic_order": "none"}, "notes_on_the_results": {"notes": ["With 2% less and more volume (steps of 0.02 in ln V), and the shape and atoms relaxed, the pressure changes by +2.12 and −1.93 GPa, which is a bulk modulus of 101 GPa. Each 1% of volume changes a by 0.30% and c by 0.40%.", "The r²SCAN gap changes by +13 meV when squeezed and by −15 meV when stretched, so dE/d ln V is −0.70 eV and dE/dP is 6.9 meV per GPa.", "The gap stays direct, so the least direct gap has nearly the same slope.", "A slope of under 1 eV in the volume is within the method's error, so even its sign is unsure."]}, "run_times": {"this_property": ["r²SCAN relaxation in a fixed cell, 5 runs (15 atoms, 192 k-points): from 7 s (1 step) to 12 s (4 steps) on 16 vCPUs (AMD EPYC), summing to 47 s.", "r²SCAN single point with band energies, 3 runs (15 atoms, 45 k-points, bands at 25 k-points): 13 to 16 s each on 4 vCPUs (AMD EPYC), summing to 43 s.", "Together these used 15 vCPU-minutes."]}}